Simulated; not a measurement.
{"formula": "Cu2GaSe2S", "space_group": "Cc", "property": "surface energy and work function", "of": {"face": "(0 1 0)", "termination": "Cu, with GaSeS at 0.12 Å beneath it as cut"}, "method": {"name": "r²SCAN on a slab", "program": "dft", "known_error": "In our r²SCAN tests, work functions were 0.2 eV too low on average and up to 0.7 (37 faces of 16 crystals), and five elements' mean surface energies within 21% of measurement; compounds' are untested."}, "notes": ["The surface stress is rough: in our test on one face of a metal, it went from 0.8 to 1.9 N/m with the mesh and the thickness.", "The cut breaks 4.8 Cu–S (2.26 Å) and 4.8 Ga–Se (2.44 Å) bonds per nm², for the two new faces together.", "The slab is bare and stoichiometric. A learned potential (PET-OMat) chose its cut and starting positions, from which r²SCAN relaxed it. A reconstruction may have been missed, and no other thickness was tried."], "values": {"surface_energy_J_per_m2": 0.54, "work_function_eV": 5.66, "tensile_surface_stress_averaged_over_directions_N_per_m": 0.4, "outer_atoms_move_out_from_slab_middle_A": {"Cu": -0.56}}, "structure": {"cell": {"a": 6.703, "b": 11.556, "c": 6.662, "beta": 110.13}, "sites": [["Cu", "4a", 0, 0.0747, 0], ["Cu", "4a", 0.017, 0.2398, 0.5215], ["Ga", "4a", 0.0344, 0.4133, 0.0265], ["Se", "4a", 0.388, 0.0853, 0.1368], ["Se", "4a", 0.3929, 0.2557, 0.6416], ["S", "4a", 0.3959, 0.4179, 0.141]], "relaxed_in": "r²SCAN", "starting_structure": "a calculated one from the Open Quantum Materials Database", "slab": {"atoms": 24, "thickness_A": 11.6, "surface_cell": {"a": 6.66, "b": 6.7, "gamma": 69.9}}}, "ground_state": {"method": "r²SCAN", "program": "dft", "energy_above_hull_meV_per_atom": 0, "magnetic_order": "none"}, "notes_on_the_results": {"notes": ["Another cut of this face gives 0.48 J/m², as the mean of its two sides."]}, "run_times": {"this_property": ["The learned potential PET-OMat, first guess at the structure, which DFT may not use (12 atoms): 12 s on 4 vCPUs (Intel Xeon).", "The learned potential PET-OMat, screening and relaxations of candidate slabs, 3 runs (at most 112 atoms): from 54 s (1 face) to 7.7 min (14 faces) on 16 vCPUs, summing to 9.8 min.", "r²SCAN relaxation in a fixed cell, 5 runs (cell with vacuum): from 78 s (24 atoms, 36 k-points, 5 steps) to 5.7 min (48 atoms, 18 k-points, 8 steps) on 16 vCPUs (Intel Xeon), summing to 13 min.", "r²SCAN single point, 9 runs: from 64 s (12 atoms, 891 k-points) to 8.3 min (48 atoms, 45 k-points, cell with vacuum) on 16 vCPUs (Intel Xeon), summing to 28 min.", "Together these used 13 vCPU-hours.", "These runs were for 5 cuts of its faces together."]}}